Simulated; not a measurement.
{"formula": "Hf2Al6Si", "space_group": "C2/m", "property": "optical response and colour of a metal", "method": {"name": "r²SCAN", "program": "dft", "known_error": "In our tests on 21 metals, its reflectance near 633 nm missed the measured one by 4 percentage points in the median, but by 19 to 28 in copper, TiN and AuAl₂, and in an earlier test by 38 in VN."}, "notes": ["The spectrum is that of independent particles, without local fields or spin–orbit coupling. The free electrons' damping isn't calculated, but taken as 0.1 eV. The transitions between bands are smeared by 0.1 eV, and their lifetimes, which would smooth peaks and dips, are left out.", "A reflectance is a flat surface's at normal incidence, and the colour is that of its mirror reflection in daylight. They and ε are means over polarisations. The film is free-standing and has that mean ε, and the sunlight is AM1.5G. The sphere is far smaller than the wavelength, and a value for a range is a mean over photon energy.", "The lowest plasmon is taken as the first energy at which ε₁ rises through zero with an ε₂ under 2, or under 5 if that zero is sharp. The strongest peak of energy loss can lie far higher. Over 8 eV ε₁ often grazes zero, so the plasmon can be many eV wide, and another zero could have counted. Its energy hasn't been tested against measurement."], "structure": {"cell": {"a": 13.148, "b": 3.91, "c": 6.354, "beta": 111.53}, "sites": [["Hf", "4i", 0.4477, 0, 0.7022], ["Al", "4i", 0.1058, 0, 0.6604], ["Al", "4i", 0.2241, 0, 0.3481], ["Al", "4i", 0.3243, 0, 0.997], ["Si", "2a", 0, 0, 0]], "relaxed_in": "r²SCAN", "starting_structure": "a calculated one from the Alexandria database"}, "values": {"unscreened_plasma_energy_of_free_electrons_eV": 4.59, "least_unscreened_plasma_energy_over_polarisations_eV": 3.78, "polarisation_of_plasmon_and_onset": "in the direction in which the crystal conducts best", "lowest_plasmon_eV": 17.17, "interband_onset_eV": null, "reflectance_percent": {"450 nm": 64, "550 nm": 60, "633 nm": 62, "650 nm": 63}, "permittivity_at_633_nm": {"ε1": -3.2, "ε2": 30}, "interband_ε2": {"0.5 eV": 77, "0.75 eV": 57, "1 eV": 52, "1.25 eV": 50, "1.5 eV": 40, "2 eV": 29, "3 eV": 22, "5 eV": 8.9}, "plasmonic_quality_−ε1/ε2_at_633_nm": 0.11, "colour_CIELAB": {"L*": 82, "a*": 1, "b*": -2, "C*": 2}, "sunlight_absorbed_by_an_opaque_piece_percent": 35, "daylight_through_a_10_nm_film_percent": 14, "width_of_hyperbolic_range_eV": 0.0, "absorption_of_a_small_sphere_in_water_um2_per_um3": {"400 to 700 nm": 9.5, "700 to 1350 nm": 3.3}, "mean_interband_ε2_from_800_to_2500_nm": 54}, "ground_state": {"method": "r²SCAN", "program": "dft", "energy_above_hull_meV_per_atom": 99, "magnetic_order": "none"}, "notes_on_the_results": {"notes": ["The free electrons' plasma energy is 4.59 eV (5.1 at 33° from a, 4.8 along b and 3.8 at 55° from c). The plasmon is given for light polarised in the direction in which the crystal conducts best. With the transitions between bands, the lowest plasmon lies at 17.17 eV, where that polarisation's ε₁ rises through zero and ε₂, with the free electrons' part, is 0.19.", "For light polarised in the direction in which the crystal conducts best, the ε₂ of the transitions between bands is already over 1 at 0.3 eV, the lowest energy that is looked at, so no onset is given. A clear window, in which it stays under 1 just above the plasmon, is looked for only where the plasmon lies under 5 eV.", "At 633 nm, by axis, ε is −9.7 + 28i along c, −4.0 + 32i perpendicular to the bc plane and 3.9 + 30i along b. Depending on the polarisation, the reflectance runs from 58 to 66%, a contrast of 7 points by the unrounded values.", "The absorption of a small sphere of it in water has no strong, clear peak between 0.5 and 5 eV, but rises to 48 μm² per μm³ by 5 eV. The sphere's plasmon needs ε₁ near −3.5 and a small ε₂.", "From 0.44 eV to 2.51 eV, ε₁ is negative for one polarisation and positive for another. But to count as hyperbolic it has to be larger in size than ε₂ in both, and no such range is 0.05 eV wide. Within that stretch it comes nearest at 0.75 eV, where ε is −15 + 46i along b and 18 + 59i at 51° from a."]}, "run_times": {"this_property": ["r²SCAN single point with independent-particle optics (9 atoms, 432 k-points, 94 bands, k·p interpolation between the k-points): 2.5 min on 4 vCPUs (Intel Xeon)."]}}